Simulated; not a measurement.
{"formula": "ScMg3Pt4", "space_group": "Pmma", "property": "Bader charges", "method": {"name": "r²SCAN, with Bader's analysis of the density", "program": "our DFT code", "known_error": "In our tests on over 100 crystals, our DFT code's and VASP's mean charges of an element differed by 0.01 e in the median, and by about 0.3 e at most, in perchlorates, where our DFT code's match a calculation with all the electrons."}, "notes": ["A Bader charge is not an oxidation state: in a salt it's usually smaller, and in an alloy it also counts how the atoms share the space.", "Our own script averages the atoms' charges, and gives any maximum of the density on a bond between two like atoms of a non-metal or metalloid to those atoms.", "Electrons between the atoms, as in an electride, count as an atom's unless the density has a maximum there.", "The values leave out spin–orbit coupling."], "structure": {"cell": {"a": 9.257, "b": 5.979, "c": 4.647}, "sites": [["Sc", "2a", 0, 0, 0], ["Mg", "2b", 0, 0.5, 0], ["Mg", "2e", 0.25, 0, 0.4681], ["Mg", "2f", 0.25, 0.5, 0.4617], ["Pt", "4h", 0, 0.2535, 0.5], ["Pt", "4k", 0.25, 0.2541, 0.9592]], "relaxed_in": "r²SCAN", "starting_structure": "a calculated one from the Alexandria database"}, "values": {"mean_charges_e": {"Sc": 1.68, "Mg": 1.62, "Pt": -1.64}, "mean_basin_volumes_Å3": {"Sc": 9.6, "Mg": 5.2, "Pt": 25.9}}, "ground_state": {"method": "r²SCAN", "program": "our DFT code", "energy_above_hull_meV_per_atom": 7, "magnetic_order": "none"}, "run_times": {"this_property": ["Our DFT code, r²SCAN single point with Bader charges (16 atoms, 336 k-points): 15 s on 16 vCPUs (AMD EPYC)."]}}